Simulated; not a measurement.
{"formula": "Y4N2S3", "space_group": "Pnnm", "property": "doping limits", "method": {"name": "r²SCAN supercells of the charged native defects, at one k-point, corrected for their size, and set against HSE06's band edges", "program": "VASP 6.6.1, with our DFT code for the band edges and the permittivity, and pydefect 0.10.1 for the correction", "known_error": "Where two crystals' limits differed by 0.75 eV or more, the one with the lower value had reached the higher measured carrier density in 26 of 26 p-type pairs, mostly against three oxides, and 36 of 47 n-type ones, and in wide gaps the limits can be too hopeful by 0.7 eV or more."}, "notes": ["The limits are from vacancies of Y, N and S; interstitial Y, N and S; the antisites N on Y, S on N, S on Y, Y on N, Y on S and N on S. Net charges are in brackets, with any spin. With its electrons paired, each is taken at its usual charges, or, if it has none, at growing charges of both signs, up to one that is too great for it, and beyond 4 only as far as its ions' full charges lead. Unpaired electrons are tried where one of those states has a level for them. A listed state needn't be the defect's stable one anywhere in the gap, and at a high charge may include carriers that the host traps beside it. The supercell has 72 atoms, and its images lie 10.1 Å apart. There, at one mean-value k-point, away from Γ, VASP relaxed 129 defect structures with PBEsol, and then, with r²SCAN, each defect's best at each charge that it held. A relaxation stops, often at its first step in the second functional, once it is predicted to gain under 4 meV more in the first or 8 meV in the second, and that gain is counted. One that runs out of steps may have up to 50 meV left. The size correction (after Kumagai and Oba) uses a static permittivity of 14.9 to 16.5 by axis.", "A limit is the Fermi level at which the first of these native defects costs nothing, and says nothing of whether a dopant dissolves or is shallow.", "The remaining notes are on the crystal's structure and ground state.", "The gap in r²SCAN is typically 20 to 30% too narrow, by our tests."], "caution": "Some of these results are doubtful; see the notes after them.", "values": {"host_band_gap_eV": 2.13, "p_type_limit_above_valence_band_eV": 0.97, "n_type_limit_below_conduction_band_eV": -1.08, "growth_for_these_limits": "the best for each doping"}, "structure": {"cell": {"a": 6.567, "b": 14.654, "c": 3.807}, "sites": [["Y", "4g", 0.213, 0.4366, 0], ["Y", "4g", 0.2849, 0.1552, 0], ["N", "4g", 0.1231, 0.5835, 0], ["S", "2a", 0, 0, 0], ["S", "4g", 0.2974, 0.7972, 0]], "relaxed_in": "r²SCAN", "starting_structure": "a calculated one from the Materials Project"}, "ground_state": {"method": "r²SCAN", "program": "our DFT code", "energy_above_hull_meV_per_atom": 42, "magnetic_order": "none"}, "notes_on_the_results": {"notes": ["Aligned by the mean electrostatic potential, HSE06's valence-band top lies 0.49 eV below r²SCAN's, and its conduction-band bottom 0.13 eV above r²SCAN's, whose gap is 1.51 eV with the supercell's settings. The chemical potentials are bounded by the crystal's competing phases, calculated in our DFT code with r²SCAN at 0 K, and by N₂ at 1000 K and 1 bar, with free energies from CODATA and the NIST-JANAF tables. Any lower form of its own formula is ignored. These energies put the crystal 20 meV per atom above its competing phases of other formulas, which is within the functional's error, so it is taken as level with them, which narrows the chemical potentials' range or fixes them.", "p-type limit: 0.97 eV, counted from the valence-band top into the gap. With the Fermi level there, the N vacancy (3+) costs nothing. This is with chemical potentials, counted from the elements at 0 K, of −2.89 eV for Y, −1.03 eV for N and −2.11 eV for S, in equilibrium with N₂ gas at 1000 K and 1 bar, solid YN from the Materials Project and solid Y₃NS₃ (structure by analogy).", "In that growth, with the Fermi level at the valence-band top, the formation energies, in the order in which the donors would pin it, are −2.91 eV for the N vacancy (3+), −1.66 eV for the N vacancy (2+, spin 1/2), −1.17 eV for the S vacancy (2+), −0.51 eV for S on N (+), −1.13 eV for Y on N (6+), −0.84 eV for Y on S (5+), −0.44 eV for Y on N (5+, spin 1/2), −0.24 eV for interstitial Y (3+), −0.06 eV for Y on S (4+, spin 1/2), 0.57 eV for Y on N (4+), 0.47 eV for interstitial N (3+), 0.25 eV for the N vacancy (+), 0.54 eV for interstitial N (2+, spin 1/2), 1.38 eV for Y on S (3+), 2.64 eV for N on Y (4+), 2.11 eV for Y on N (3+, spin 1/2), 2.67 eV for N on Y (3+, spin 1/2), 2.48 eV for N on Y (2+), 1.33 eV for interstitial N (+), 3.82 eV for Y on S (2+, spin 1/2), 4.23 eV for Y on N (2+), 3.15 eV for S on Y (+) and 5.97 eV for Y on S (+). Where a defect costs more at a greater charge, by these energies it never takes that charge with the Fermi level in the gap. Around the N vacancy (3+), its 4 nearest Y (at first 2.23 to 2.26 Å away) move about 0.35 Å outwards.", "n-type limit: −1.08 eV, counted from the conduction-band bottom into the gap, and so inside the band. Only with the Fermi level there would interstitial N (3−) cost nothing. This is with chemical potentials, counted from the elements at 0 K, of −1.81 eV for Y, −2.10 eV for N and −2.83 eV for S, in equilibrium with solid YN from the Materials Project, solid Y₃NS₃ (structure by analogy) and solid Y₅S₆ from Alexandria. The limit depends on how stable solid Y₃NS₃ and solid Y₅S₆ really are, for which only a predicted structure was used.", "In that growth, with the Fermi level at the conduction-band bottom, the formation energies, in the order in which the acceptors would pin it, are 3.23 eV for interstitial N (3−), 2.29 eV for interstitial S (2−), 3.85 eV for the Y vacancy (3−), 1.43 eV for N on S (−), 1.63 eV for the N vacancy (−), 7.33 eV for N on Y (4−), 3.71 eV for interstitial N (2−, spin 1/2), 5.83 eV for S on Y (3−), 6.74 eV for N on Y (3−, spin 1/2), 4.78 eV for the Y vacancy (2−, spin 1/2), 3.20 eV for interstitial N (−), 3.21 eV for interstitial S (−, spin 1/2), 6.48 eV for S on Y (2−, spin 1/2), 6.81 eV for N on Y (2−), 5.44 eV for S on Y (−), 6.49 eV for N on Y (−, spin 1/2) and 7.73 eV for Y on S (−). Where a defect costs more at a greater charge, by these energies it never takes that charge with the Fermi level in the gap. Interstitial N (3−) has 4 Y at 2.18 to 2.38 Å, and one S atom has moved 0.9 Å away from it.", "S on Y (3+) and S on Y (2+) are left out, since each doesn't hold that charge here, and takes electrons from the valence band or from distant atoms. The N vacancy (3−), the N vacancy (2−), the S vacancy (2−), the S vacancy (−), N on Y (6−), N on Y (5−), S on Y (5−), S on Y (4−), Y on N (2−), Y on N (−), Y on S (3−) and Y on S (2−) are left out, since each doesn't hold that charge here, and gives electrons to the conduction band or to distant atoms. Whether a defect holds a charge was tested only in PBEsol or r²SCAN, so a state that is left out might be held with the Fermi level between r²SCAN's band edge and HSE06's. The n-type limit lies beyond r²SCAN's own band edge, so such a state could pin the Fermi level sooner. One of the runs for interstitial N (3+) gave no usable energy, so a cheaper form may have been missed. A hole or an electron in a wide orbital that is made of a band's own states is taken to move with that band's edge from r²SCAN to HSE06. The formation energies above include that change, which is 0.26 eV for Y on N (2+), 0.26 eV for Y on S (+), 0.13 eV for Y on S (2+, spin 1/2) and 0.26 eV for the N vacancy (−). Far inside a band, a charge state that wasn't calculated can form first. So may one that the defect doesn't hold at the band's edge. Such a limit can therefore be too hopeful, by up to about 1 eV.", "The remaining notes are on the crystal's structure and ground state.", "The crystal lies 42 meV per atom above another structure of this formula, one from the Materials Project in space group C2/m."]}, "run_times": {"this_property": ["Our DFT code, r²SCAN single point (18 atoms, 24 k-points): 20 s on 4 vCPUs (Intel Xeon).", "Our DFT code, HSE06 single point with band energies (18 atoms, 40 k-points, bands at 3 k-points): 3.3 min on 16 vCPUs (Intel Xeon).", "Our DFT code, r²SCAN single point with band energies (18 atoms, 64 k-points, bands at 4 k-points): 29 s on 4 vCPUs (Intel Xeon).", "Our DFT code, r²SCAN DFPT Γ-point phonons, permittivity and Born charges with their ground state (18 atoms, 40 k-points, further k-points of its own for the field's response): 53 s on 16 vCPUs (Intel Xeon).", "pydefect, finite-size charge corrections, 170 runs: 2 to 4 s each on 4 vCPUs (AMD EPYC), summing to 6.7 min.", "Its runs, timed or not, include those on the perfect crystal, and any on an element, but not those behind its hull of competing phases."]}}